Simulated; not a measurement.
{"formula": "Eu2VMoO6", "space_group": "P-1", "property": "electric field gradients and quadrupole couplings", "method": {"name": "r²SCAN+U (U = 1 eV on V and 2.7 eV on Mo)", "program": "dft", "known_error": "In our tests on 74 crystals, none a known magnet or with a U, 83 quadrupole couplings lay typically 10% from the measured ones, but small ones can be far off, and in four salts with nearly degenerate d orbitals Fe's Mössbauer splittings were mostly 1.6 to 3 times too large."}, "notes": ["The gradients are for atoms at rest. Vzz is the tensor's principal value of largest size. A coupling is the size of eQVzz/h, for the isotope's tabulated quadrupole moment Q (Stone, IAEA, INDC(NDS)-0833, 2021). A site's number counts its element's sites in the structure's order.", "Spin–orbit coupling is left out, which can move the gradients at and beside Eu. In our tests it moved some heavy elements' by next to nothing, and Bi's in Bi₂Se₃ by over half.", "The gradients are those of the magnetic state, whose order, uneven filling of the orbitals or slight distortion can give a site a gradient or an asymmetry that the structure's symmetry forbids. Where it makes a site's atoms differ, the largest is given. An NQR line leaves out the hyperfine field of that order, which would split it.", "The remaining notes are on the crystal's structure and ground state.", "r²SCAN can make the volume of a compound of divalent Eu 5% too small. It also binds trivalent Eu too weakly, by about 0.6 eV for each Eu atom beyond its usual error, in our test against measurement.", "r²SCAN+U can choose the wrong magnetic order, or give one to a crystal that really has none."], "caution": "Some of these results are doubtful; see the notes after them.", "values": {"sites": {"Eu": {"Vzz_1e21_V_per_m2": null}, "V": {"Vzz_1e21_V_per_m2": -6.01, "asymmetry": 0.36, "Vzz_axis": "towards a neighbouring O", "isotope": "51V", "quadrupole_coupling_size_MHz": 7.56, "highest_NQR_line_MHz": 1.6}, "Mo": {"Vzz_1e21_V_per_m2": -7.89, "asymmetry": 0.41, "isotope": "95Mo", "quadrupole_coupling_size_MHz": 4.2, "highest_NQR_line_MHz": 1.22}, "O1": {"Vzz_1e21_V_per_m2": 2.33, "asymmetry": 0.52, "isotope": "17O", "quadrupole_coupling_size_MHz": 1.44, "highest_NQR_line_MHz": 0.414}, "O2": {"Vzz_1e21_V_per_m2": 3.17, "asymmetry": 0.93, "isotope": "17O", "quadrupole_coupling_size_MHz": 1.97, "highest_NQR_line_MHz": 0.526}, "O3": {"Vzz_1e21_V_per_m2": 3.45, "asymmetry": 0.31, "isotope": "17O", "quadrupole_coupling_size_MHz": 2.14, "highest_NQR_line_MHz": 0.63}}}, "structure": {"cell": {"a": 5.508, "b": 5.527, "c": 5.541, "alpha": 90.7, "beta": 118.69, "gamma": 119.62}, "sites": [["Eu", "2i", 0.4926, 0.7392, 0.2365], ["V", "1a", 0, 0, 0], ["Mo", "1g", 0, 0.5, 0.5], ["O", "2i", -0.0093, 0.2914, 0.1949], ["O", "2i", 0.08, 0.833, 0.3371], ["O", "2i", 0.5144, 0.7094, 0.8042]], "relaxed_in": "r²SCAN+U (U = 1 eV on V and 2.7 eV on Mo)", "starting_structure": "a calculated one from the Open Quantum Materials Database"}, "ground_state": {"method": "r²SCAN+U", "program": "dft", "energy_above_hull_meV_per_atom": 21, "magnetic_order": "antiferromagnetic"}, "notes_on_the_results": {"notes": ["In 10²¹ V/m², Vzz comes out as −11.6 (asymmetry 0.73) at Eu. That isn't given as a value, since the f shell isn't half full, and this calculation can't be relied on for which of its orbitals are filled.", "By Löwdin's projections, V's d orbitals hold 3.28 electrons, and dxy + dx²−y² − (dxz + dyz)/2 − dz² is −0.58, with z along the axis of Vzz. These counts move charge from anions to cations, so they compare only between sites with like neighbours, and to about 0.03 electron. A positive imbalance makes Vzz more positive, but uneven p orbitals, which aren't counted, often outweigh it.", "At Mo, O1, O2 and O3, a coarser mesh of k-points may change the gradient by up to a quarter, or by 0.04 × 10²¹ V/m² where it is small.", "Where the asymmetry is near 1, Vzz's sign and axis say little.", "The remaining notes are on the crystal's structure and ground state.", "One compound that might be among its lowest competing phases, Eu₄Mo₄O₁₁ (from the Materials Project, space group Pbam, with 76 atoms in its primitive cell), went uncalculated, so the energy above the hull may be too low.", "Its Eu has a moment of about 6 μB, which marks it as trivalent, or nearly so. The real trivalent ion has no moment in its ground state, since its orbital moment, which is left out here, cancels its spin. r²SCAN+U also puts its one empty majority-spin 4f level at or just above the Fermi level, which closes any real gap or makes it far too narrow.", "The electrons with a U may settle in several states, and this is the lowest that a search found in this cell.", "r²SCAN puts europium's filled 4f states too high, which often closes a gap. In that functional the crystal's electrons nearly fill whole bands, so the real one may well be a semiconductor."]}, "run_times": {"this_property": ["r²SCAN+U single point with electric field gradients, 2 runs (20 atoms, spin-polarised): 12 min (350 k-points) and 12 min (768 k-points) on 16 vCPUs (Intel Xeon).", "r²SCAN+U single point (20 atoms, 450 k-points, spin-polarised): 9.5 min on 16 vCPUs (Intel Xeon).", "Together these used 9.0 vCPU-hours."]}}